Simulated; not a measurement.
{"material": "amorphous SiO₂/largely crystalline HfO₂ with an oxide layer of 75% Al and 25% V", "family": "dipole layers between amorphous silica and largely crystalline hafnia", "design": {"dopant": "V", "codopant": "Al", "share": 75}, "added_cations_1e14_per_cm2": {"Al": 5.44, "V": 1.81}, "method": "Learned potentials made this structure. NEP89 quenched the two films, and PET-MAD relaxed them, and then, with every mass set to 25 u, melted the middle of the stack at 5000 K, held it at 3200 K for 4.5 ps, cooled it to 1400 K in 9 ps and then to 100 K, and relaxed it. r²SCAN at 500 eV (PAW, Γ point, dipole correction) then relaxed it for up to 12 steps, towards 0.12 eV/Å. Atoms tagged 0 stayed where the potentials put them, and those tagged 2 moved as one body. The undoped stacks' and crystalline oxides' values were calculated beforehand in the DFT code, with the same PAW files. A threshold shift is the vacuum step of a blank, which is the same stack with a layer of HfO₂, less this stack's.", "check_against_measurements": "This method missed its check: for six elements, differences between mean shifts were 0.32 V off, where 0.25 was allowed and predicting no change gives 0.44. That supports a large change's direction, and not its size. The other quantities are unchecked. Measured with Al alone, in other stacks: +40 mV for each 10¹⁴/cm² (Suarez-Segovia et al., IEEE Electron Device Letters), and +0.12 V for 0.56 nm of its oxide (Zheng et al., IEEE Transactions on Electron Devices, 2022). No measured shift was compared for V.", "limits": "There is no silicon channel, gate metal or fixed charge, and the layer was put at the interface by hand. The potentials have no explicit long-range electrostatics. PET-MAD's energies favour large dipoles more than r²SCAN's do, so it probably exaggerates differences between layers. The slab's free faces can set its gap. The melt's height is fixed by an assumed volume for each oxide, which the added thickness mostly repeats.", "note": "This is one small glass. Its step scatters from glass to glass by 0.6 to 1.2 V, depending on the layer, so only the mean of many is a prediction. A state's shares are as the DFT code divides it among the atoms, and another division would give other shares.", "zero_of_the_shifts": "The blank only adds HfO₂ to HfO₂, which should shift nothing, yet its vacuum step lies 0.26 ± 0.05 V from that of the stack with no layer, for an unknown cause. So the zero of these shifts is unsure by about that much, and those from the blank were mostly more negative than the measured ones.", "threshold_shift_of_all_cells_V": {"mean": 0.284, "standard_error": 0.077, "cells": 127, "mean_from_the_stack_with_no_layer": 0.555}, "r2SCAN": {"vacuum_step_hafnia_less_silica_eV": -2.225, "slab_gap_eV": 2.62, "highest_filled_state_shares": {"O": 0.94, "Si": 0.0, "Hf": 0.01, "Al": 0.04, "V": 0.01}, "lowest_empty_state_shares": {"O": 0.26, "Si": 0.0, "Hf": 0.03, "Al": 0.01, "V": 0.7}, "threshold_shift_V": 0.329, "largest_force_left_eV_per_angstrom": 0.111, "dopants": {"Al": {"effective_coordination_number": 4.21, "oxygen_bond_angstrom": 1.781, "share_of_its_oxygens_on_Si": 0.43, "share_of_its_oxygens_on_Hf": 0.52}, "V": {"effective_coordination_number": 4.24, "oxygen_bond_angstrom": 1.743, "share_of_its_oxygens_on_Si": 0.22, "share_of_its_oxygens_on_Hf": 0.33}}, "Si_O_Si_bridges": 39, "oxygens_on_one_Si": 18, "O_O_bonds": 0}, "structure_from_the_learned_potentials": {"cell_angstrom": [10.5, 10.5, 29.0], "elements": "O O O O Si Si O Si Si Si Si O O Si O O O O Si O O O Si O O O Si Si O Si Si Si Si O O O O Si O O O Si O Si O O O O Si O O O O O O Si Si O Si O O O O O Si O O O O Si O O Hf O O O O O O O O O O O O O O Hf O Hf O Hf O O Hf O O O O O Hf Hf O Hf O O O O O Hf O Hf Hf Hf O Hf O Hf O Hf O O O O O O Hf Hf Hf O Hf O O O Hf Hf Hf O O O O Hf Hf O O O Al O O Al V O O Al O Al O O O Al O Al O V O O", "tags": "1110011010111111010010010010010001010111011110111000001101001110101001011121111211222112221122121211212122222221122212121212111222121121211211121111111111111111111111", "positions_angstrom": [[1.71, 3.837, 11.09], [6.915, 2.055, 16.766], [1.883, 3.902, 13.871], [1.158, 9.436, 7.348], [10.282, 9.322, 8.155], [8.364, 3.266, 11.98], [3.447, 10.124, 13.57], [3.871, 9.848, 6.663], [2.176, 3.157, 12.496], [7.702, 5.45, 6.614], [4.24, 0.08, 9.463], [3.819, 6.649, 10.851], [1.225, 6.361, 10.753], [9.261, 4.851, 14.295], [6.31, 7.21, 10.956], [1.348, 1.74, 12.482], [6.388, 6.367, 6.415], [10.281, 0.953, 14.424], [8.786, 3.986, 9.007], [4.925, 8.612, 6.493], [10.27, 4.541, 9.368], [4.45, 1.598, 8.984], [5.206, 7.167, 7.176], [7.777, 9.484, 11.08], [5.641, 7.363, 8.741], [8.546, 9.056, 5.575], [4.159, 6.638, 16.395], [4.771, 2.083, 7.471], [7.656, 3.997, 5.88], [1.208, 4.918, 10.01], [1.164, 9.407, 5.737], [3.706, 4.853, 8.071], [9.131, 0.048, 5.978], [4.892, 4.995, 9.261], [3.899, 6.18, 7.135], [8.109, 3.576, 10.403], [9.299, 10.493, 7.607], [10.386, 1.087, 12.809], [5.622, 9.77, 9.735], [2.706, 5.938, 16.041], [9.624, 7.906, 7.694], [9.404, 9.118, 11.212], [2.368, 8.582, 11.64], [6.293, 8.868, 10.925], [5.094, 9.198, 12.072], [0.422, 7.996, 5.329], [3.389, 0.251, 10.821], [6.824, 3.294, 12.561], [5.171, 6.453, 10.005], [3.931, 3.467, 7.239], [6.352, 2.299, 7.339], [4.395, 0.877, 6.428], [0.125, 0.099, 5.271], [2.744, 9.601, 5.478], [5.516, 5.713, 16.562], [3.234, 0.67, 16.491], [9.46, 7.758, 6.058], [9.317, 7.722, 12.009], [7.792, 2.586, 6.685], [8.871, 6.288, 5.838], [9.101, 1.853, 12.162], [10.246, 10.131, 12.146], [9.357, 4.296, 12.74], [8.246, 1.367, 5.696], [3.432, 9.706, 12.041], [8.867, 2.793, 7.896], [3.853, 3.156, 12.395], [2.251, 5.004, 8.77], [7.91, 5.144, 8.22], [2.432, 6.963, 11.667], [3.472, 9.816, 8.251], [10.18, 9.253, 9.77], [1.938, 2.584, 18.431], [1.094, 7.528, 18.2], [1.483, 9.471, 23.726], [5.748, 5.736, 19.404], [0.05, 5.712, 14.729], [8.364, 4.312, 17.974], [3.596, 1.011, 18.058], [6.725, 5.972, 23.729], [3.217, 9.252, 19.954], [5.359, 5.304, 13.797], [1.797, 7.72, 21.909], [9.54, 9.476, 23.676], [9.537, 5.98, 23.684], [10.199, 9.413, 16.941], [0.531, 2.565, 19.914], [5.578, 0.723, 23.298], [4.327, 4.23, 21.716], [8.169, 5.976, 22.207], [5.641, 9.835, 19.43], [4.735, 7.676, 19.618], [4.327, 0.723, 21.711], [7.053, 4.225, 21.913], [7.299, 6.079, 18.017], [7.052, 0.724, 21.913], [3.243, 6.029, 20.043], [4.283, 5.983, 23.674], [8.474, 5.959, 20.033], [0.757, 4.186, 17.966], [5.581, 4.224, 23.301], [4.721, 1.02, 19.711], [7.051, 7.725, 21.916], [4.617, 4.181, 19.681], [1.8, 0.723, 21.909], [9.58, 0.724, 21.723], [9.539, 2.474, 23.678], [6.726, 9.475, 23.729], [1.798, 4.227, 21.903], [2.915, 9.472, 22.193], [4.284, 9.475, 23.666], [9.836, 0.858, 19.619], [1.849, 9.315, 18.487], [0.335, 0.722, 23.304], [9.579, 4.227, 21.724], [5.577, 7.724, 23.302], [8.551, 2.419, 20.091], [0.335, 4.223, 23.305], [9.582, 1.753, 17.426], [0.333, 7.721, 23.307], [0.377, 9.372, 19.879], [1.482, 5.969, 23.727], [8.38, 9.755, 19.912], [1.482, 2.476, 23.72], [1.06, 0.695, 18.404], [3.342, 4.136, 18.152], [0.331, 0.682, 16.248], [2.918, 5.974, 22.196], [8.167, 9.474, 22.205], [4.285, 2.475, 23.665], [9.696, 4.145, 19.57], [6.726, 2.474, 23.725], [6.666, 7.94, 13.733], [2.253, 9.874, 16.477], [8.169, 2.474, 22.204], [10.03, 7.493, 19.668], [2.916, 2.476, 22.191], [7.581, 9.689, 17.0], [3.174, 2.469, 20.119], [9.58, 7.721, 21.723], [0.553, 5.769, 19.878], [2.002, 5.754, 18.35], [5.286, 9.404, 14.201], [4.327, 7.723, 21.713], [2.121, 1.872, 16.271], [4.744, 7.693, 15.318], [7.171, 9.421, 18.71], [5.22, 2.831, 14.726], [8.974, 7.414, 17.982], [1.773, 5.529, 14.463], [5.281, 3.688, 13.309], [2.449, 6.487, 13.18], [7.498, 7.076, 16.22], [8.378, 7.569, 13.449], [5.784, 2.603, 19.555], [6.349, 6.5, 14.86], [6.535, 7.81, 18.732], [9.035, 8.569, 14.779], [6.594, 0.309, 14.238], [8.368, 2.941, 16.808], [4.644, 0.387, 15.807], [6.081, 1.445, 15.441], [8.827, 3.685, 15.301], [8.721, 8.522, 16.433], [3.745, 7.362, 17.844], [8.019, 5.926, 14.081]]}, "structure_after_r2SCAN": {"cell_angstrom": [10.5, 10.5, 29.0], "elements": "O O O O Si Si O Si Si Si Si O O Si O O O O Si O O O Si O O O Si Si O Si Si Si Si O O O O Si O O O Si O Si O O O O Si O O O O O O Si Si O Si O O O O O Si O O O O Si O O Hf O O O O O O O O O O O O O O Hf O Hf O Hf O O Hf O O O O O Hf Hf O Hf O O O O O Hf O Hf Hf Hf O Hf O Hf O Hf O O O O O O Hf Hf Hf O Hf O O O Hf Hf Hf O O O O Hf Hf O O O Al O O Al V O O Al O Al O O O Al O Al O V O O", "tags": "1110011010111111010010010010010001010111011110111000001101001110101001011121111211222112221122121211212122222221122212121212111222121121211211121111111111111111111111", "positions_angstrom": [[1.681, 3.806, 11.077], [6.854, 1.995, 16.741], [1.89, 3.832, 13.851], [1.158, 9.436, 7.348], [10.282, 9.322, 8.155], [8.342, 3.189, 11.955], [3.458, 10.095, 13.558], [3.871, 9.848, 6.663], [2.152, 3.104, 12.463], [7.702, 5.45, 6.614], [4.246, 0.078, 9.456], [3.833, 6.623, 10.871], [1.226, 6.343, 10.753], [9.236, 4.768, 14.278], [6.322, 7.185, 10.943], [1.317, 1.689, 12.458], [6.388, 6.367, 6.415], [10.23, 0.906, 14.408], [8.786, 3.986, 9.007], [4.925, 8.612, 6.493], [10.264, 4.542, 9.368], [4.45, 1.598, 8.984], [5.206, 7.167, 7.176], [7.779, 9.45, 11.088], [5.641, 7.363, 8.741], [8.546, 9.056, 5.575], [4.136, 6.527, 16.364], [4.771, 2.083, 7.471], [7.656, 3.997, 5.88], [1.202, 4.908, 10.0], [1.164, 9.407, 5.737], [3.706, 4.853, 8.071], [9.131, 0.048, 5.978], [4.892, 4.989, 9.259], [3.899, 6.18, 7.135], [8.103, 3.553, 10.394], [9.299, 10.493, 7.607], [10.362, 1.025, 12.791], [5.629, 9.771, 9.738], [2.681, 5.838, 16.013], [9.624, 7.906, 7.694], [9.403, 9.067, 11.206], [2.372, 8.552, 11.646], [6.296, 8.845, 10.907], [5.093, 9.149, 12.062], [0.422, 7.996, 5.329], [3.399, 0.228, 10.819], [6.801, 3.177, 12.542], [5.172, 6.443, 9.998], [3.931, 3.467, 7.239], [6.352, 2.299, 7.339], [4.395, 0.877, 6.428], [0.125, 0.099, 5.271], [2.744, 9.601, 5.478], [5.488, 5.598, 16.521], [3.185, 0.548, 16.454], [9.46, 7.758, 6.058], [9.308, 7.66, 11.989], [7.792, 2.586, 6.685], [8.871, 6.288, 5.838], [9.081, 1.773, 12.119], [10.245, 10.053, 12.171], [9.33, 4.209, 12.732], [8.246, 1.367, 5.696], [3.44, 9.676, 12.028], [8.867, 2.793, 7.896], [3.83, 3.077, 12.342], [2.251, 5.004, 8.77], [7.91, 5.144, 8.22], [2.435, 6.933, 11.666], [3.472, 9.816, 8.251], [10.178, 9.238, 9.772], [1.895, 2.468, 18.393], [1.076, 7.423, 18.193], [1.464, 9.342, 23.704], [5.709, 5.588, 19.36], [0.031, 5.614, 14.717], [8.334, 4.191, 17.955], [3.534, 0.845, 18.035], [6.706, 5.844, 23.706], [3.178, 9.134, 19.941], [5.346, 5.204, 13.753], [1.778, 7.591, 21.887], [9.521, 9.347, 23.654], [9.518, 5.851, 23.661], [10.137, 9.31, 16.969], [0.491, 2.44, 19.879], [5.559, 0.594, 23.275], [4.308, 4.101, 21.694], [8.15, 5.847, 22.184], [5.594, 9.687, 19.432], [4.711, 7.544, 19.596], [4.308, 0.594, 21.689], [7.034, 4.096, 21.891], [7.261, 5.949, 17.98], [7.033, 0.595, 21.89], [3.217, 5.896, 20.026], [4.264, 5.854, 23.652], [8.45, 5.844, 20.011], [0.716, 4.08, 17.953], [5.562, 4.095, 23.278], [4.658, 0.873, 19.685], [7.032, 7.596, 21.893], [4.583, 4.037, 19.654], [1.782, 0.594, 21.886], [9.561, 0.595, 21.7], [9.52, 2.345, 23.655], [6.707, 9.346, 23.706], [1.779, 4.098, 21.881], [2.896, 9.343, 22.17], [4.265, 9.346, 23.644], [9.789, 0.742, 19.584], [1.81, 9.22, 18.471], [0.316, 0.593, 23.281], [9.56, 4.098, 21.701], [5.558, 7.595, 23.279], [8.519, 2.299, 20.07], [0.316, 4.094, 23.282], [9.531, 1.64, 17.384], [0.314, 7.592, 23.285], [0.351, 9.263, 19.864], [1.463, 5.84, 23.705], [8.345, 9.61, 19.896], [1.463, 2.347, 23.698], [1.001, 0.585, 18.366], [3.304, 4.013, 18.131], [0.282, 0.556, 16.217], [2.899, 5.845, 22.173], [8.148, 9.346, 22.183], [4.266, 2.346, 23.643], [9.667, 4.033, 19.543], [6.707, 2.345, 23.702], [6.654, 7.857, 13.71], [2.192, 9.762, 16.438], [8.151, 2.345, 22.181], [10.0, 7.384, 19.637], [2.898, 2.347, 22.168], [7.518, 9.558, 17.009], [3.131, 2.333, 20.089], [9.561, 7.592, 21.7], [0.528, 5.662, 19.863], [1.971, 5.644, 18.337], [5.279, 9.32, 14.186], [4.308, 7.594, 21.691], [2.08, 1.76, 16.257], [4.718, 7.601, 15.301], [7.12, 9.286, 18.712], [5.171, 2.718, 14.671], [8.959, 7.262, 17.936], [1.753, 5.456, 14.441], [5.254, 3.592, 13.264], [2.428, 6.432, 13.173], [7.451, 6.978, 16.201], [8.364, 7.488, 13.42], [5.73, 2.445, 19.542], [6.326, 6.414, 14.817], [6.525, 7.667, 18.744], [9.01, 8.464, 14.784], [6.596, 0.207, 14.258], [8.328, 2.84, 16.773], [4.616, 0.282, 15.805], [6.036, 1.352, 15.425], [8.784, 3.608, 15.282], [8.673, 8.404, 16.431], [3.738, 7.232, 17.824], [8.003, 5.85, 14.06]]}, "run_times": ["melt and quench of 2 cells with the learned potential PET-MAD, 64 runs (166 atoms): 2,394 to 5,449 s each on 4 vCPUs (AMD EPYC, Intel Xeon).", "r²SCAN relaxation, 128 runs (166 atoms): 111 to 646 s each on 16 vCPUs (AMD EPYC, Intel Xeon).", "HSE06 single point, 4 runs (166 atoms): 408 to 1,117 s each on 16 vCPUs (AMD EPYC, Intel Xeon)."]}